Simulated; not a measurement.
{"formula": "C12H23PSe", "space_group": "P-1", "property": "refractive index and optical absorption", "method": {"name": "r²SCAN+rVV10 by independent particles, moved to HSE06's gap, without excitons, local fields, phonons or spin–orbit coupling", "program": "dft", "known_error": "In our tests on three crystals of molecules or rare-gas atoms the refractive index was 6 to 9% too high, partly because their relaxed cells are denser than the measured ones."}, "notes": ["Local fields, which are strong in a molecule or a molecular ion, would lower the index most along its bonds, and can halve the birefringence.", "The onsets rest on HSE06's gap, which is too narrow in such crystals, and leave out excitons, which lower a real edge and so take back much of that error, or reverse it. In our two tests, that gap lay 0.3 and 0.4 eV above the measured edge of absorption.", "Coordinates of k are in the reciprocal axes of the conventional cell.", "The remaining notes are on the crystal's structure and ground state.", "In a crystal of molecules, the gap in r²SCAN+rVV10 was typically 35 to 45% narrower than by G₀W₀ in our tests."], "values": {"refractive_index_at_long_wavelengths": 1.72, "electronic_permittivity": 2.96, "refractive_index_at_589_nm": 1.74, "refractive_index_at_589_nm_by_polarisation": {"at 15° from b": 1.7, "at 41° from c": 1.72, "nearly perpendicular to the bc plane": 1.81}, "birefringence_at_long_wavelengths": 0.099, "birefringence_at_589_nm": 0.11, "abbe_number": 42, "onset_of_direct_absorption_at_1_per_μm_eV": 5.2, "onset_above_band_gap_eV": 0.12, "onset_of_direct_absorption_at_10_per_μm_eV": 5.85, "direct_absorption_at_589_nm_per_μm": 0, "efficiency_of_an_ideal_solar_cell_0.5_μm_thick_by_direct_absorption_percent": 0.0}, "structure": {"cell": {"a": 6.987, "b": 9.691, "c": 10.469, "alpha": 115.78, "beta": 102.02, "gamma": 92.23}, "sites": [["C", "2i", 0.0357, 0.4232, 0.2792], ["C", "2i", 0.0566, 0.5279, 0.8382], ["C", "2i", 0.0574, 0.7343, 0.7427], ["C", "2i", 0.2094, 0.957, 0.3454], ["C", "2i", 0.2286, 0.917, 0.4727], ["C", "2i", 0.2612, 0.8728, 0.0911], ["C", "2i", 0.2838, 0.549, 0.8837], ["C", "2i", 0.2853, 0.7671, 0.7844], ["C", "2i", 0.3004, 0.8458, 0.2266], ["C", "2i", 0.3526, 0.4874, 0.6298], ["C", "2i", 0.3818, 0.4516, 0.7611], ["C", "2i", 0.3842, 0.6598, 0.6674], ["H", "2i", 0.0045, 0.4049, 0.7992], ["H", "2i", 0.0016, 0.5904, 0.9357], ["H", "2i", 0.0026, 0.8273, 0.8257], ["H", "2i", 0.0055, 0.7452, 0.6416], ["H", "2i", 0.0325, 0.513, 0.3871], ["H", "2i", 0.0531, 0.9544, 0.2978], ["H", "2i", 0.1022, 0.8525, 0.0412], ["H", "2i", 0.1362, 0.807, 0.4384], ["H", "2i", 0.1923, 0.4184, 0.2805], ["H", "2i", 0.1842, 1.0055, 0.5652], ["H", "2i", 0.206, 0.434, 0.5572], ["H", "2i", 0.2404, 0.7264, 0.1958], ["H", "2i", 0.2814, 0.0758, 0.3846], ["H", "2i", 0.3145, 0.9925, 0.1182], ["H", "2i", 0.3264, 0.5149, 0.9713], ["H", "2i", 0.3276, 0.887, 0.8068], ["H", "2i", 0.3261, 0.3295, 0.7233], ["H", "2i", 0.3292, 0.6725, 0.5678], ["H", "2i", 0.3814, 0.9044, 0.5126], ["H", "2i", 0.46, 0.8579, 0.2704], ["H", "2i", 0.4559, 0.4294, 0.5655], ["H", "2i", 0.457, 0.2968, 0.295], ["H", "2i", 0.4596, 0.5325, 0.1897], ["P", "2i", 0.3835, 0.752, 0.9531], ["Se", "2i", 0.3026, 0.2, 0.9671]], "relaxed_in": "r²SCAN+rVV10", "starting_structure": "a measured one from the Crystallography Open Database"}, "ground_state": {"method": "r²SCAN+rVV10", "program": "dft", "energy_above_hull_meV_per_atom": 41, "magnetic_order": "none"}, "notes_on_the_results": {"notes": ["Every transition is moved up by 0.77 eV, which makes the least direct gap 5.14 eV, as in HSE06. The band gap in HSE06 is 5.08 eV, and without phonons nothing is absorbed between the two.", "The transition across r²SCAN+rVV10's least direct gap, at a point near k = (0.06, 0.08, −0.55), is weak: its Kane energy 2|p|²/m is 0.02 eV, as a mean over polarisations. The first transition at that point whose mean Kane energy is 1 eV or more lies 0.75 eV higher.", "Some polarisation reaches 1 per μm at 5.16 eV, and at 5.33 eV all of them do, a spread of 0.16 eV. The first polarisation lies at 26° from a and the last at 36° from c, 87° apart.", "Up to 12 eV, the mean ε₂, smoothed by 0.1 eV, has peaks of 1.4 at 6.5 eV, 2.3 at 7.7 eV and 2.6 at 8.7 eV."]}, "run_times": {"this_property": ["HSE06 single point with band energies (74 atoms, 12 k-points, bands at 8 k-points): 34 s on 32 vCPUs (Intel Xeon).", "r²SCAN+rVV10 single point with independent-particle optics (74 atoms, 36 k-points, 254 bands, k·p interpolation between the k-points): 88 s on 16 vCPUs (Intel Xeon).", "r²SCAN+rVV10 single point with independent-particle optics (74 atoms, 36 k-points, 1 k-point for the optics, 106 empty bands): 47 s on 16 vCPUs (Intel Xeon).", "Together these used 54 vCPU-minutes."]}}